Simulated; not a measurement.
{"formula": "Mg4ZnSe5", "space_group": "R3m", "property": "self-trapping of a carrier as a small polaron", "of": {"carrier": "electron"}, "method": {"name": "r²SCAN+rVV10 supercell at one k-point, searched from several distortions in PBEsol, with the carrier's self-interaction avoided by taking its energy from an orbital of the distorted, neutral cell and its forces from a run with a twentieth of it, and corrected for the cell's size", "program": "VASP 6.6.1, with our DFT code for the permittivities, and pydefect 0.10.1 for the correction", "known_error": "In 34 cases in oxides and halides, of which only three were free holes, it agreed with measurement on whether a carrier traps itself."}, "notes": ["A starting distortion around a single atom was calculated for Mg and Zn, and for no other element. A lower state may have been missed, since the starting structures covered three of the four sites of Mg.", "Only a few of the crystal's bonds and sites were distorted, so a trap elsewhere isn't ruled out.", "The remaining notes are on the crystal's structure and ground state.", "The gap in r²SCAN+rVV10 is typically 20 to 30% too narrow, by our tests."], "structure": {"cell": {"a": 4.146, "c": 50.966}, "sites": [["Mg", "3a", 0, 0, 0], ["Mg", "3a", 0, 0, 0.1979], ["Mg", "3a", 0, 0, 0.4011], ["Mg", "3a", 0, 0, 0.5989], ["Zn", "3a", 0, 0, 0.7994], ["Se", "3a", 0, 0, 0.1475], ["Se", "3a", 0, 0, 0.3508], ["Se", "3a", 0, 0, 0.5486], ["Se", "3a", 0, 0, 0.7514], ["Se", "3a", 0, 0, 0.9497]], "relaxed_in": "r²SCAN+rVV10", "starting_structure": "a calculated one from the Alexandria database"}, "values": {"trapping_energy_eV": 0.0}, "ground_state": {"method": "r²SCAN+rVV10", "program": "our DFT code", "energy_above_hull_meV_per_atom": 30, "magnetic_order": "none"}, "notes_on_the_results": {"notes": ["The supercell has 70 atoms, and its images lie 11.0 Å apart. In that cell, at one mean-value k-point, away from Γ, VASP relaxed five starting distortions with PBEsol, in which none bound the electron, and then the likeliest of them with r²SCAN+rVV10. In r²SCAN+rVV10, at that k-point, the undistorted cell's lowest empty orbital is 51% on Se and 46% on Zn, counting only what lies within spheres about the atoms, which would miss much of it if it is s-like.", "No self-trapped electron was found. Held on a single Zn (one with 4 Se neighbours), it costs 0.76 eV more than a free electron at the conduction-band bottom, and is on the verge of spreading out. So the trapping energy is given as 0. A large polaron, wider than the cell, isn't ruled out."]}, "run_times": {"this_property": ["Our DFT code, r²SCAN single point, 2 runs (10 atoms): 6 s (49 k-points) and 10 s (196 k-points) on 4 vCPUs (AMD EPYC 9R45).", "Our DFT code, r²SCAN single point with band energies, 2 runs (10 atoms, 49 k-points): 6 s (bands at 3 k-points) and 13 s (bands at 28 k-points) on 4 vCPUs.", "Our DFT code, r²SCAN DFPT Γ-point phonons, permittivity and Born charges with their ground state (10 atoms, 100 k-points, further k-points of its own for the field's response): 3.6 min on 4 vCPUs (Intel Xeon).", "pydefect, finite-size charge corrections: 5 s on 4 vCPUs (AMD EPYC)."]}}